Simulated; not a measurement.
{"material": "Pnma Pd₃B(010) on R-3m Bi₃Se₄(0001)", "family": "joints between two conductors", "design": {"substrate": "Bi3Se4", "film": "Pd3B", "fit": 1}, "method": "One abrupt interface between two stoichiometric slabs in vacuum, at 0 K, with the film strained to the substrate. Indices are on the axes of each space group's standard setting. Each crystal was relaxed beforehand in r²SCAN+rVV10 in VASP. The learned potential PET-MAD ranked its faces and endings, and with D3 chose the arrangement, and but for magnetic metals and some other magnets set the film's thinning and inner displacements and each slab's far face, which DFT holds as they are. r²SCAN+rVV10 in our DFT code (PAW, 480 eV, dipole correction) relaxed up to 6 Å on each side of the interface, and the same atoms of each slab alone, for up to three pairs of endings. The values are those of the pair with the highest work of separation less the cost of its two cuts, which is the potential's less what the bare slabs gain in DFT.", "check_against_measurements": {"summary": "The works were compared with published values for 30 pairs. The 6 pairs of solid elements, whose values rest on estimated surface energies, were 0.27 J/m² off (root mean square), but the 24 of a metal on a carbide, nitride or boride, mostly measured as liquid drops and then raised by 28% (the median by which the solid metals' calculated surface energies exceed their liquids' measured surface tensions), were 1.3 J/m² too high on average, and their differences hardly beat predicting none (1.15 against 1.26 J/m²). The work functions of 41 faces, nearly all of elements, were 0.31 eV off, and 0.11 eV too low on average. Works between other compounds, and the distance, are unchecked. About a fifth of the library was added after this comparison: most of its magnets, ordered alloys and semimetals, every crystal of over 24 atoms, and those with Pr, Nd or a noble gas.", "properties": {"work of separation": {"bar": "missed, with an error in a change of 1.18 J/m², against a bar of 0.45 and 1.44 for predicting no change", "least_change_taken_as_resolved": "1.45 J/m²"}, "contact potential": {"bar": "missed, with an error in a change of 0.41 eV, against a bar of 0.30 and 0.82 for predicting no change", "least_change_taken_as_resolved": "0.45 eV"}}}, "warnings": ["Nothing tests how far the two crystals would react in time, or whether this interface could be grown. Other faces, endings or oxygen contents can give very different values."], "caution": "Some of these results are doubtful; see the notes after them.", "substrate": {"formula": "Bi3Se4", "space_group": "R-3m", "lattice_lengths_A": [4.327, 4.327, 37.874], "face": "(0001)", "cells_in_the_ending": 1, "outer_planes_before_relaxing": "Se, Bi at 1.4 Å", "on_the_relaxed_bare_face": "each element's outermost atom lies at a depth of 0.0 Å for Se and 1.4 Å for Bi", "bare_work_function_eV": 4.7}, "film": {"formula": "Pd3B", "space_group": "Pnma", "lattice_lengths_A": [5.474, 7.608, 4.852], "face": "(010)", "cells_in_the_ending": 1, "outer_planes_before_relaxing": "Pd₂, Pd₂B₂ at 1.4 Å, Pd₂ at 2.7 Å", "on_the_relaxed_bare_face": "each element's outermost atom lies at a depth of 0.0 Å for Pd and 1.3 Å for B", "note": "The lattice lengths are the unstrained crystal's, and the bare levels the strained film's.", "bare_work_function_eV": 4.41}, "fit": "4 cells of Pd₃B(010) on 7 of Bi₃Se₄(0001), with [10-2] along [41-50], in 113.5 Å² and 177 atoms; the film is strained by +4.6% and +2.2% in the plane and −3.2% along its normal", "values": {"work_of_separation_J_per_m2": 1.74, "shortest_distance_across_A": 2.51, "contact_potential_eV": -0.29}, "standard_errors": {}, "definitions": {"work_of_separation_J_per_m2": "The energy to part the interface into two relaxed slabs, with the film still strained.", "shortest_distance_across_A": "The shortest distance between an atom of the substrate and one of the film.", "contact_potential_eV": "The film's work function less the substrate's, on the bare faces that join."}, "search": ["the learned potential PET-MAD, with D3's dispersion, relaxed 32 placings, and has a work of separation of 1.76 J/m² for this one", "Bi₃Se₄ ends, before relaxing and in one cell of its face, in Se, Bi at 1.4 Å", "Pd₃B ends, before relaxing and in one cell of its face, in Pd₂, Pd₂B₂ at 1.4 Å, Pd₂ at 2.7 Å"], "other_endings": [], "bonding": "shortest distance across 2.51 Å (Pd–Se, the film's atom first); contacts within 1.17 times their covalent radii and 0.7 Å of both atoms' shortest: Pd–Se 9.7 per nm² at 2.51–2.71 Å, Pd–Bi 13.2 per nm² at 2.72–3.25 Å", "structure": {"cell_A": [[-2.164, 11.242, 0.0], [-8.654, -7.495, 0.0], [0.0, 0.0, 40.32]], "symbols": "Se Bi Se Bi Se Bi Se Se Bi Se Bi Se Bi Se Se Bi Se Bi Se Bi Se Se Bi Se Bi Se Bi Se Se Bi Se Bi Se Bi Se Se Bi Se Bi Se Bi Se Se Bi Se Bi Se Bi Se Pd Pd Pd Pd B B Pd Pd Pd Pd Pd Pd B B Pd Pd Pd Pd Pd Pd B B Pd Pd Pd Pd Pd Pd B B Pd Pd Pd Pd Pd Pd B B Pd Pd Pd Pd Pd Pd B B Pd Pd Pd Pd Pd Pd B B Pd Pd Pd Pd Pd Pd B B Pd Pd Pd Pd Pd Pd B B Pd Pd Pd Pd Pd Pd B B Pd Pd Pd Pd Pd Pd B B Pd Pd Pd Pd Pd Pd B B Pd Pd Pd Pd Pd Pd B B Pd Pd Pd Pd Pd Pd B B Pd Pd Pd Pd Pd Pd B B Pd Pd Pd Pd Pd Pd B B Pd Pd", "substrate_atoms": 49, "positions_from_the_learned_potential_A": [[-4.33, 0.0, 7.37], [-6.49, -1.25, 8.77], [-4.33, -2.5, 10.75], [-6.49, -3.75, 12.38], [-6.51, -1.22, 13.86], [-5.63, 8.13, 16.91], [-6.19, -3.54, 16.63], [-6.49, 3.75, 7.37], [-8.65, 2.5, 8.77], [-6.49, 1.25, 10.75], [-8.65, -0.0, 12.38], [-8.65, 2.52, 13.86], [-4.18, 2.87, 17.96], [-7.36, 1.97, 17.27], [-2.17, 3.75, 7.37], [-4.33, 2.5, 8.77], [-2.16, 1.25, 10.75], [-4.33, -0.0, 12.38], [-4.32, 2.48, 13.93], [-2.11, 1.02, 15.98], [-4.13, -0.38, 17.17], [-4.33, 7.5, 7.37], [-6.49, 6.25, 8.77], [-4.33, 5.0, 10.75], [-6.49, 3.75, 12.38], [-6.45, 6.25, 13.83], [-1.59, 4.82, 17.03], [-5.89, 5.18, 18.09], [-6.49, -3.75, 7.37], [-8.65, -5.0, 8.77], [-8.65, 5.0, 10.75], [0.0, 0.0, 12.38], [-8.67, -5.01, 13.92], [-8.56, 4.61, 17.33], [-2.44, 10.48, 17.01], [-8.66, 0.0, 7.37], [-2.16, 6.25, 8.77], [-8.65, -2.5, 10.75], [-2.16, 3.75, 12.38], [-2.21, 6.25, 13.89], [-7.21, -1.31, 17.88], [-8.99, -5.0, 18.47], [-0.0, 0.0, 7.37], [-2.16, -1.25, 8.77], [-2.16, 8.74, 10.75], [-4.33, 7.49, 12.38], [-2.17, -1.24, 13.89], [-9.54, 0.6, 16.21], [-2.85, 7.3, 18.06], [-7.67, -1.12, 32.95], [-4.77, -1.48, 32.95], [-9.37, -3.21, 31.82], [-6.43, -3.46, 31.82], [-6.26, -0.29, 31.66], [-4.16, -2.99, 31.65], [-4.96, -1.37, 30.34], [-7.88, -1.07, 30.34], [-7.84, -3.71, 29.4], [-4.92, -3.99, 29.4], [-3.39, -1.77, 28.05], [-6.39, -1.7, 28.05], [-6.51, -4.81, 28.05], [-8.61, -2.09, 28.05], [-4.92, -3.94, 26.72], [-7.86, -3.7, 26.72], [-7.87, -1.08, 25.7], [-4.92, -1.32, 25.7], [-9.4, -3.25, 24.37], [-6.39, -3.32, 24.37], [-6.27, -0.21, 24.37], [-4.18, -2.93, 24.37], [-4.96, -1.29, 23.03], [-7.88, -1.06, 23.06], [-7.87, -3.73, 21.93], [-4.94, -3.88, 21.98], [-3.36, -1.69, 20.71], [-6.28, -1.69, 20.52], [-6.42, -5.07, 21.09], [-8.31, -1.76, 21.2], [-6.01, 7.2, 19.44], [-6.55, -4.44, 19.11], [-0.64, 1.69, 32.95], [-8.56, 5.08, 32.95], [-2.34, -0.4, 31.82], [-10.21, 3.09, 31.82], [-7.88, -4.98, 31.66], [-7.95, 3.56, 31.65], [-8.74, 5.19, 30.34], [-0.85, 1.74, 30.34], [-2.98, 10.35, 29.4], [-8.71, 2.57, 29.4], [-7.17, 4.79, 28.05], [-8.02, -6.38, 28.05], [-10.3, 1.75, 28.05], [-1.57, 0.72, 28.05], [-8.71, 2.62, 26.72], [-3.0, 10.35, 26.72], [-0.84, 1.74, 25.7], [-8.71, 5.24, 25.7], [-2.37, -0.44, 24.37], [-10.18, 3.24, 24.37], [-7.9, -4.89, 24.37], [-7.97, 3.63, 24.37], [-8.73, 5.26, 23.01], [-0.86, 1.76, 23.01], [-3.0, 10.34, 22.07], [-8.73, 2.66, 21.97], [-7.09, 4.74, 20.46], [-8.06, -6.39, 20.55], [-10.28, 1.8, 20.81], [-1.61, 0.59, 20.81], [-8.7, 2.69, 19.29], [-3.02, 10.29, 19.44], [-6.05, 3.57, 32.95], [-3.15, 3.2, 32.95], [-7.75, 1.47, 31.82], [-4.81, 1.22, 31.82], [-4.63, 4.39, 31.66], [-2.54, 1.69, 31.65], [-3.33, 3.31, 30.34], [-6.26, 3.62, 30.34], [-6.22, 0.98, 29.4], [-3.3, 0.69, 29.4], [-1.76, 2.92, 28.05], [-4.77, 2.99, 28.05], [-4.89, -0.12, 28.05], [-6.98, 2.6, 28.05], [-3.3, 0.74, 26.72], [-6.24, 0.98, 26.72], [-6.24, 3.61, 25.7], [-3.3, 3.37, 25.7], [-7.78, 1.44, 24.37], [-4.77, 1.36, 24.37], [-4.65, 4.47, 24.37], [-2.56, 1.75, 24.37], [-3.3, 3.4, 23.07], [-6.28, 3.65, 23.01], [-6.29, 1.01, 22.03], [-3.34, 0.78, 22.02], [-1.86, 2.71, 20.47], [-4.81, 2.99, 20.65], [-4.91, -0.07, 20.82], [-7.01, 2.59, 20.72], [-3.37, 0.58, 19.33], [-6.25, 1.01, 19.36], [-4.43, 8.25, 32.95], [-1.52, 7.89, 32.95], [-6.12, 6.16, 31.82], [-3.18, 5.9, 31.82], [-3.01, 9.07, 31.66], [-9.57, -1.12, 31.65], [-1.71, 8.0, 30.34], [-4.63, 8.3, 30.34], [-4.6, 5.66, 29.4], [-1.67, 5.38, 29.4], [-8.79, 0.11, 28.05], [-3.15, 7.67, 28.05], [-3.27, 4.56, 28.05], [-5.36, 7.28, 28.05], [-1.68, 5.43, 26.72], [-4.62, 5.67, 26.72], [-4.62, 8.29, 25.7], [-1.68, 8.05, 25.7], [-6.15, 6.12, 24.37], [-3.15, 6.05, 24.37], [-3.03, 9.16, 24.37], [-9.59, -1.06, 24.37], [-1.65, 8.07, 23.02], [-4.61, 8.27, 23.08], [-4.66, 5.62, 21.9], [-1.66, 5.49, 21.94], [-8.8, 0.17, 20.51], [-3.04, 7.67, 20.58], [-3.18, 4.27, 21.21], [-5.06, 7.56, 21.21], [-8.9, -2.7, 19.48], [-3.15, 5.1, 19.35]], "relaxed_positions_A": [[-4.33, 0.0, 7.37], [-6.49, -1.25, 8.77], [-4.33, -2.5, 10.75], [-6.49, -3.75, 12.38], [-6.5, -1.22, 13.89], [-5.33, 8.66, 17.81], [-5.84, -3.35, 16.95], [-6.49, 3.75, 7.37], [-8.65, 2.5, 8.77], [-6.49, 1.25, 10.75], [-8.65, 0.0, 12.38], [-8.65, 2.54, 13.87], [-4.34, 3.1, 17.9], [-7.37, 2.06, 17.29], [-2.17, 3.75, 7.37], [-4.33, 2.5, 8.77], [-2.16, 1.25, 10.75], [-4.33, 0.0, 12.38], [-4.28, 2.5, 13.92], [-1.97, 1.09, 16.0], [-4.22, -0.01, 17.05], [-4.33, 7.5, 7.37], [-6.49, 6.25, 8.77], [-4.33, 5.0, 10.75], [-6.49, 3.75, 12.38], [-6.49, 6.26, 13.84], [-1.58, 4.7, 17.01], [-5.61, 5.42, 17.14], [-6.49, -3.75, 7.37], [-8.65, -5.0, 8.77], [-8.65, 5.0, 10.75], [0.0, 0.0, 12.38], [-8.65, -4.99, 13.93], [-8.29, 4.89, 17.67], [-2.24, 10.55, 17.04], [-8.66, 0.0, 7.37], [-2.16, 6.25, 8.77], [-8.65, -2.5, 10.75], [-2.16, 3.75, 12.38], [-2.19, 6.24, 13.91], [-7.34, -1.28, 17.89], [-9.17, -5.21, 18.34], [-0.0, 0.0, 7.37], [-2.16, -1.25, 8.77], [-2.16, 8.74, 10.75], [-4.33, 7.49, 12.38], [-2.15, -1.21, 13.93], [-9.5, 0.75, 16.13], [-2.57, 7.26, 18.12], [-7.74, -1.21, 32.97], [-4.84, -1.58, 32.97], [-9.44, -3.31, 31.84], [-6.5, -3.56, 31.85], [-6.33, -0.39, 31.68], [-4.23, -3.09, 31.67], [-5.02, -1.47, 30.37], [-7.95, -1.16, 30.36], [-7.91, -3.81, 29.42], [-4.99, -4.09, 29.42], [-3.45, -1.87, 28.07], [-6.46, -1.8, 28.07], [-6.58, -4.91, 28.08], [-8.67, -2.18, 28.08], [-4.99, -4.04, 26.75], [-7.93, -3.8, 26.74], [-7.94, -1.17, 25.72], [-4.99, -1.42, 25.72], [-9.47, -3.35, 24.39], [-6.46, -3.42, 24.39], [-6.34, -0.31, 24.39], [-4.25, -3.03, 24.39], [-4.99, -1.4, 23.03], [-7.94, -1.15, 23.08], [-7.92, -3.8, 21.97], [-4.93, -3.98, 21.98], [-3.45, -1.94, 20.51], [-6.36, -1.67, 20.57], [-6.51, -5.15, 21.17], [-8.41, -1.87, 21.17], [-5.6, 6.45, 19.49], [-6.2, -4.19, 19.41], [-0.71, 1.6, 32.97], [-8.62, 4.98, 32.97], [-2.4, -0.5, 31.84], [-10.28, 2.99, 31.85], [-7.95, -5.08, 31.68], [-8.02, 3.47, 31.67], [-8.81, 5.09, 30.37], [-0.92, 1.65, 30.36], [-3.04, 10.25, 29.42], [-8.77, 2.47, 29.42], [-7.24, 4.69, 28.07], [-8.08, -6.48, 28.07], [-10.37, 1.65, 28.08], [-1.64, 0.63, 28.08], [-8.78, 2.52, 26.75], [-3.06, 10.25, 26.74], [-0.9, 1.64, 25.72], [-8.78, 5.14, 25.72], [-2.44, -0.54, 24.39], [-10.25, 3.14, 24.39], [-7.96, -4.99, 24.39], [-8.03, 3.53, 24.39], [-8.8, 5.18, 23.06], [-0.91, 1.66, 23.03], [-3.04, 10.26, 22.06], [-8.77, 2.58, 22.07], [-7.25, 4.61, 20.58], [-8.08, -6.41, 20.51], [-10.29, 1.77, 20.81], [-1.66, 0.5, 20.81], [-8.79, 2.56, 19.38], [-3.07, 10.24, 19.39], [-6.12, 3.47, 32.97], [-3.22, 3.1, 32.97], [-7.81, 1.38, 31.84], [-4.87, 1.12, 31.85], [-4.7, 4.29, 31.68], [-2.61, 1.59, 31.67], [-3.4, 3.21, 30.37], [-6.32, 3.52, 30.36], [-6.29, 0.88, 29.42], [-3.36, 0.59, 29.42], [-1.83, 2.82, 28.07], [-4.84, 2.89, 28.07], [-4.96, -0.22, 28.08], [-7.05, 2.5, 28.08], [-3.37, 0.64, 26.75], [-6.31, 0.89, 26.74], [-6.31, 3.51, 25.72], [-3.37, 3.27, 25.72], [-7.85, 1.34, 24.39], [-4.84, 1.26, 24.39], [-4.72, 4.38, 24.39], [-2.63, 1.65, 24.39], [-3.35, 3.27, 23.08], [-6.3, 3.54, 23.04], [-6.28, 0.92, 22.06], [-3.36, 0.61, 22.05], [-1.88, 2.63, 20.51], [-4.86, 2.94, 20.61], [-4.93, -0.12, 20.8], [-7.07, 2.47, 20.77], [-3.44, 0.54, 19.38], [-6.3, 0.95, 19.36], [-4.5, 8.15, 32.97], [-1.59, 7.79, 32.97], [-6.19, 6.06, 31.84], [-3.25, 5.8, 31.85], [-3.08, 8.98, 31.68], [-9.64, -1.22, 31.67], [-1.78, 7.9, 30.37], [-4.7, 8.2, 30.36], [-4.67, 5.56, 29.42], [-1.74, 5.28, 29.42], [-8.86, 0.01, 28.07], [-3.22, 7.57, 28.07], [-3.34, 4.46, 28.08], [-5.43, 7.18, 28.08], [-1.74, 5.33, 26.75], [-4.69, 5.57, 26.74], [-4.69, 8.19, 25.72], [-1.75, 7.95, 25.72], [-6.22, 6.02, 24.39], [-3.21, 5.95, 24.39], [-3.1, 9.06, 24.39], [-9.66, -1.16, 24.39], [-1.73, 7.97, 23.06], [-4.69, 8.22, 23.08], [-4.64, 5.51, 22.02], [-1.69, 5.38, 21.98], [-8.79, 0.13, 20.67], [-3.05, 7.65, 20.63], [-3.22, 4.16, 21.21], [-5.11, 7.4, 21.22], [-8.83, -2.93, 19.46], [-3.08, 5.09, 19.4]], "largest_force_eV_per_A": 0.055}, "notes_on_the_results": {"warnings": ["The joined cell has rearranged, moving an atom of Bi in Bi₃Se₄ by 3.4 Å and an atom of Pd in Pd₃B by 1.8 Å, and another search could end elsewhere.", "The crystals have begun to react or mix, and the values include that. These atoms have lost at least half of their shortest bonds to their own crystal, and are bonded to the other: 3 Bi of Bi₃Se₄ (from Se to Pd).", "Alone, the slab of Pd₃B has rearranged, moving an atom of Pd by 1.4 Å, much as in the joined cell. Its bare levels are that slab's, and the work is measured against it."]}, "run_times": ["structure search with the learned potential PET-MAD and D3 (177 atoms): 299 s on 16 vCPUs (Intel Xeon).", "r²SCAN+rVV10 relaxation of a slab in our DFT code, 3 runs (49 to 177 atoms): 22 to 1,065 s each on 16 vCPUs (AMD EPYC, Intel Xeon).", "r²SCAN+rVV10 single point of a slab in our DFT code (177 atoms): 346 s on 60 vCPUs (AMD EPYC).", "r²SCAN+rVV10 single point of a slab in our DFT code, 2 runs (49 to 128 atoms): 53 to 282 s each on 16 vCPUs (Intel Xeon)."]}